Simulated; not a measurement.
{"formula": "GdPd2Si2", "space_group": "I4/mmm", "property": "phonon-limited electrical resistivity", "method": {"name": "Harmonic phonons and their coupling to each spin's electrons by linear response in PBEsol, without spin–orbit coupling, and then the Boltzmann equation with the spins held in the ground state's order, whose result our own script scales to the converged plasma energies", "program": "dft", "known_error": "It leaves out magnons and disorder of the spins, and in our tests it gave 0.24 to 0.79 times the measured resistivities of seven magnets that are ordered at 300 K, and Fe's current a polarisation of 21%, against 77% measured in a film (arXiv:2412.20531), but no crystal in those tests has f electrons among its bands."}, "notes": ["The mesh of phonons stands for a supercell 12 Å wide.", "The resistivity that is given without an axis is the inverse of the conductivity's mean over directions, any mean free path is a mean too, and each plasma energy a root mean square.", "Magnons and disorder of the spins are left out. They add to the resistivity and mix the two spins' currents, the more so the nearer the ordering temperature is, which isn't calculated here. PBEsol treats the f electrons of Gd as ordinary band electrons, which is wrong where they are nearly localised.", "A magnet's phonons are interpolated plainly, with no correction from the mesh for the Fermi surface, which can put λ a fifth or more off.", "These numbers are for spins that are held in order, which can itself make directions differ. If the real crystal orders only below 300 K, or not at all, then at 300 K its current isn't polarised, and any disordered moments may scatter more than the phonons do.", "It's in PBEsol since we don't run r²SCAN's linear response on magnets.", "The remaining notes are on the crystal's structure and ground state.", "r²SCAN can choose the wrong magnetic order in a metal."], "caution": "Some of these results are doubtful; see the notes after them.", "values": {"resistivity_300K_microohm_cm": 20, "principal_resistivity_300K_microohm_cm": [12, 27, 30], "current_weighted_mean_free_path_300K_nm": 7.0, "size_of_the_currents_spin_polarisation_percent": 0, "carriers_by_spin": {"each": {"plasma_energy_eV": 3.3, "states_at_fermi_level_per_eV_per_atom": 0.25, "electron_phonon_coupling_lambda": 0.38, "transport_electron_phonon_coupling": 0.4}}}, "structure": {"cell": {"a": 4.16, "c": 9.922}, "sites": [["Gd", "2a", 0, 0, 0], ["Pd", "4d", 0, 0.5, 0.25], ["Si", "4e", 0, 0, 0.3822]], "relaxed_in": "r²SCAN", "starting_structure": "a calculated one from the Materials Project"}, "ground_state": {"method": "r²SCAN", "program": "dft", "energy_above_hull_meV_per_atom": 0, "magnetic_order": "antiferromagnetic"}, "notes_on_the_results": {"notes": ["The values aren't for the structure given, but for the one to which it relaxes again in PBEsol, where its volume is 2.3% smaller. The moments within its atoms' spheres are 2% below the ground state's.", "The two spins conduct alike along every direction, so the current isn't polarised.", "Any mean free path isn't scaled to the converged plasma energies, and its convergence wasn't checked. With an eighth of the points on the mesh for the Fermi surface, the resistivity differs by up to 4%. For any spin that carries much of the current, the full mesh's density of states is within 3% of the converged one. The phonons' own mesh wasn't refined. The phonons were calculated directly at none of the wavevectors that would double the magnetic cell, so an instability there could be missed.", "The remaining notes are on the crystal's structure and ground state.", "Learned potentials relaxed some other structures of this formula and put them higher, and DFT didn't calculate them, so one may still be lower."]}, "run_times": {"this_property": ["PBEsol single point (10 atoms, 64 k-points, spin-polarised): 11 s on 4 vCPUs (AMD EPYC).", "PBEsol single point (10 atoms, 576 k-points, spin-polarised): 12 s on 16 vCPUs (Intel Xeon).", "PBEsol relaxation (10 atoms, 240 k-points, spin-polarised, 6 steps): 11 s on 16 vCPUs (Intel Xeon).", "PBEsol DFPT electron–phonon coupling with its ground state and Boltzmann resistivity (10 atoms, 405 k-points, 15-point q-mesh, 7,680-point fine k- and q-mesh, spin-polarised): 2.4 h on 60 vCPUs (AMD EPYC).", "Together these used 143 vCPU-hours."]}}